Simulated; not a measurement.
{"formula": "KLiMgCl4", "space_group": "P2_1/m", "property": "relaxed structure and formation energy", "method": {"name": "r²SCAN+rVV10", "program": "dft"}, "notes": ["A learned potential took the relaxation's first steps, and DFT finished it. No distortion of lower symmetry was looked for, except any that an order of spins or orbitals brings, so the crystal may be unstable against one.", "The hull is built from a list of measured and predicted phases of these elements, in the same method. Most of those were relaxed by a learned potential and then loosely by DFT, which in a few left the potential's cell as it was.", "A label such as Cl1 counts that element's sites, in the structure's order.", "The formation energy is relative to bcc K, bcc Li, hcp Mg and Cl₂ molecules.", "Our list of phases has no other structure of this formula, so none was compared.", "The gap of a halide in r²SCAN+rVV10 is typically 25 to 35% too narrow, by our tests."], "structure": {"cell": {"a": 6.221, "b": 6.969, "c": 8.105, "beta": 101.42}, "sites": [["K", "2e", 0.2183, 0.25, 0.0719], ["Li", "2e", 0.3047, 0.25, 0.6603], ["Mg", "2e", 0.7997, 0.25, 0.6456], ["Cl", "2e", 0.4866, 0.25, 0.4332], ["Cl", "2e", 0.6214, 0.25, 0.8802], ["Cl", "4f", 0.0619, 0.0056, 0.7212]], "relaxed_in": "r²SCAN+rVV10", "before_relaxation": {"source": "a calculated one from the Alexandria database", "space_group": "P2_1/m", "cell": {"a": 6.36, "b": 7.734, "c": 8.382, "beta": 101.27}, "sites": [["K", "2e", 0.2149, 0.25, 0.0945], ["Li", "2e", 0.2846, 0.25, 0.6736], ["Mg", "2e", 0.7817, 0.25, 0.6756], ["Cl", "2e", 0.4855, 0.25, 0.4594], ["Cl", "2e", 0.5926, 0.25, 0.8924], ["Cl", "4f", 0.0389, 0.0267, 0.7298]]}}, "values": {"formation_energy_eV_per_atom": -2.146, "energy_above_hull_meV_per_atom": 99, "cohesive_energy_eV_per_atom": 3.52, "band_gap_eV": 5.59, "gap_is_direct": false, "least_direct_gap_eV": 5.61, "density_g_per_cm3": 2.05, "volume_Å3_per_atom": 24.6, "magnetic_order": "none", "dimensions_of_bonding": 3, "is_polar": false, "nearest_neighbours_Å": {"Mg–Cl": 2.33, "Li–Cl": 2.34, "K–Cl": 3.07}, "neighbours": {"K": "9 Cl at 3.07 to 3.73 Å and 1 Li at 3.48 Å", "Li": "4 Cl (1 at 2.34, 1 at 2.38 and 2 at 2.39 Å) [LiCl₄, with angles of 91, 98, 108 and 126°]", "Mg": "4 Cl (1 at 2.33, 2 at 2.35 and 1 at 2.38 Å) [MgCl₄, with angles of 93, 98, 102 and 129°]", "Cl1": "1 Mg at 2.33 Å, 1 Li at 2.34 Å and 1 K at 3.07 Å", "Cl2": "1 Li at 2.38 Å, 1 Mg at 2.38 Å and 4 K (1 at 3.20, 2 at 3.62 and 1 at 3.73 Å)", "Cl3": "1 Mg at 2.35 Å, 1 Li at 2.39 Å and 2 K at 3.19 and 3.29 Å"}, "shortest_distances_of_other_pairs_Å": {"Li–Mg": 3.1, "K–Mg": 3.89}, "lowest_mixture_of_other_formulas": [{"formula": "KMgCl3", "space_group": "Pnma", "share_of_atoms": 0.714, "formation_energy_eV_per_atom": -2.292, "structure_is_from": "Alexandria"}, {"formula": "LiCl", "space_group": "Fm-3m", "share_of_atoms": 0.286, "formation_energy_eV_per_atom": -2.126, "structure_is_from": "the Materials Project"}], "energy_above_that_mixture_meV_per_atom": 99}, "notes_on_the_results": {"notes": ["Through its 4 Cl, Li shares edges with 2 Mg. Through its 4 Cl, Mg shares edges with 2 Li. That count leaves out K.", "No moments survive from a start with parallel spins.", "The band gap is indirect, from the zone-boundary point k = (0, 0, 0.5) to Γ. The least direct gap lies at Γ. Here k is in the reciprocal axes of the conventional cell."], "on_the_method": {"known_error": "On compounds with a large volume per atom in our tests, it missed measured formation enthalpies by 0.06 eV per atom and volumes by 1.7% on average. Its competing phases and elements may have used any of our builds. Put on one zero, their energies agreed within 0.13 meV per atom in nine of ten, but about one magnetic run in fifty ended in another state."}}, "run_times": {"relaxation_and_ground_state": ["The learned potential PET-MAD, first guess at the structure, which DFT may not use (14 atoms): 13 s on 4 vCPUs (AMD EPYC).", "r²SCAN+rVV10 single point (14 atoms, 30 k-points, spin-polarised): 8 s on 4 vCPUs (AMD EPYC).", "r²SCAN+rVV10 single point (14 atoms, 120 k-points): 12 s on 16 vCPUs (Intel Xeon).", "r²SCAN+rVV10 relaxation (14 atoms, 30 k-points, 6 steps): 9 s on 16 vCPUs (Intel Xeon).", "r²SCAN+rVV10 single point with band energies (14 atoms, 30 k-points, bands at 74 k-points): 13 s on 16 vCPUs (Intel Xeon).", "r²SCAN+rVV10 single point with band energies (14 atoms, 30 k-points, bands at 10 k-points): 8 s on 4 vCPUs (AMD EPYC).", "Together these used 11 vCPU-minutes."]}}